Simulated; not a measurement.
{"formula": "K2LiGa3F12", "space_group": "R-3m", "property": "band gap", "method": {"name": "HSE06, without phonons or spin–orbit coupling, but for the values that name the coupling", "program": "dft"}, "notes": ["HSE06's band edges were sought on its k-mesh, at points where the ground state's bands lie at or near their edges, and where its own levels pointed to a narrower gap. So a place that symmetry doesn't fix is usually taken from those bands, and is only rough.", "Coordinates of k are in the reciprocal axes of the conventional cell."], "structure": {"cell": {"a": 7.209, "c": 17.098}, "sites": [["K", "6c", 0, 0, 0.3528], ["Li", "3a", 0, 0, 0], ["Ga", "9d", 0.5, 0, 0.5], ["F", "18h", 0.1284, 0.8716, 0.188], ["F", "18h", 0.137, 0.863, 0.9377]], "relaxed_in": "r²SCAN", "starting_structure": "a calculated one from the Alexandria database"}, "values": {"band_gap_eV": 7.77, "gap_type": "indirect", "valence_top_at": "near k = (0.27, 0, 1.3)", "conduction_bottom_at": "Γ", "least_direct_gap_eV": 7.9, "least_direct_gap_at": "Γ", "band_gap_with_spin_orbit_eV": 7.77}, "ground_state": {"method": "r²SCAN", "program": "dft", "energy_above_hull_meV_per_atom": 27, "band_gap_eV": 6.36, "magnetic_order": "none"}, "notes_on_the_results": {"notes": ["Spin–orbit coupling doesn't change the gap in r²SCAN on this structure, and so is taken not to change HSE06's."], "on_the_method": {"known_error": "In our tests on 19 halides to which it gave over 6 eV, HSE06 was 2 eV narrower than the measured gap on average."}}, "run_times": {"this_property": ["HSE06 single point with band energies (18 atoms, 3×3×3 k-mesh, bands at 4 k-points): 12 s on 16 vCPUs (AMD EPYC).", "r²SCAN+SOC single point with band energies (18 atoms, 50 k-points, with a search for the band edges over many further k-points): 25 s on 16 vCPUs (Intel Xeon).", "Together these used 9.9 vCPU-minutes.", "Of these, the runs added for a study of the band edges with spin–orbit coupling (methods run: r²SCAN+SOC) used 6.7 vCPU-minutes.", "A calculation may also rest on runs that weren't added for it."]}}